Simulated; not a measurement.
{"formula": "YAu2", "space_group": "I4/mmm", "property": "relaxed structure and ground state", "method": {"name": "r²SCAN", "program": "dft", "spin_orbit_shift_from": {"band gap": "r²SCAN+SOC", "formation energy": "r²SCAN+SOC"}, "in_general": "The crystal is relaxed with density functional theory in a plane-wave PAW code, using r²SCAN, a meta-GGA functional, with spin. DFT starts from a learned potential's guess (PET-MAD or PET-OMat) where that lies near the starting structure, and from the starting structure too where the guess goes far. A few collinear magnetic orders are tried wherever a moment survives, and the relaxation keeps the starting symmetry unless such an order lowers it. All this is at 0 K, for perfectly ordered crystals, without zero-point energy, spin–orbit coupling, a Hubbard U or long-range dispersion forces."}, "structure": {"cell": {"a": 3.727, "c": 9.014}, "sites": [["Y", "2a", 0, 0, 0], ["Au", "4e", 0, 0, 0.3347]], "relaxed_in": "r²SCAN", "starting_structure": "a calculated one from the Materials Project", "before_relaxation": {"space_group": "I4/mmm", "cell": {"a": 3.723, "c": 9.031}, "sites": [["Y", "2a", 0, 0, 0], ["Au", "4e", 0, 0, 0.3349]]}}, "values": {"volume_Å3_per_atom": 20.87, "density_g_per_cm3": 12.81, "formation_energy_eV_per_atom": -0.919, "cohesive_energy_eV_per_atom": 4.57, "band_gap_eV": 0.0, "formation_energy_with_spin_orbit_eV_per_atom": -0.927, "band_gap_with_spin_orbit_eV": 0.0, "magnetic_order": "none"}, "notes_on_the_results": {"notes": ["Relaxed YAu₂: space group I4/mmm, 3 atoms in the primitive cell, 20.87 Å³ per atom, 12.81 g/cm³", "Neighbours: Y has 10 Au (2 at 3.02 and 8 at 3.03 Å). Au has 5 Au (1 at 2.98 and 4 at 3.05 Å) and 5 Y (1 at 3.02 and 4 at 3.03 Å). The shortest Y–Y distance is 3.73 Å.", "Formation energy: −0.919 eV per atom, from hcp Y (space group P6_3/mmc, ferromagnetic in r²SCAN, unlike the real metal; the moments lower it by about 40 meV per atom) and fcc Au (space group Fm-3m).", "Magnetism: no moments. No lower state came from starting with parallel spins.", "Band gap (r²SCAN): none, so it is a metal. The density of states at the Fermi level, averaged over about 0.1 eV, is 0.35 per eV per atom.", "In r²SCAN it is a metal with spin–orbit coupling and without it. The coupling hardly changes the density of states at the Fermi level.", "In r²SCAN the coupling lowers the formation energy by 0.008 eV per atom, to −0.927."]}, "run_times": {"this_calculation": ["r²SCAN single point, 4 runs (3 atoms): from 3 s (147 k-points, spin-polarised) to 6 s (512 k-points, spin-polarised, light settings) on 4 vCPUs (Intel Xeon 6975P-C), summing to 18 s.", "r²SCAN relaxation, 2 runs (3 atoms, 4 steps): 6 s (576 k-points) and 23 s (3,888 k-points) on 4 vCPUs (Intel Xeon 6975P-C).", "r²SCAN single point with band energies (3 atoms, 864 k-points, bands at 336 k-points): 13 s on 4 vCPUs (AMD EPYC).", "r²SCAN single point with density of states (3 atoms, 3,087 k-points): 7 s on 4 vCPUs (AMD EPYC 9R45).", "r²SCAN+SOC single point with density of states (3 atoms, 3,087 k-points): 24 s on 4 vCPUs (AMD EPYC 9R45).", "Together these used 6.1 vCPU-minutes."]}}